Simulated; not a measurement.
{"material": "amorphous Bi₂₅Ga₁₅Al₁₁Te₄₉ oxide", "family": "optical oxide films and glasses", "design": {"base": "Te", "second": "Bi", "second_percent": 25, "third": "Ga", "third_percent": 15, "fourth": "Al", "fourth_percent": 11}, "nominal_atomic_percent": {"Al": 4.01, "Bi": 9.11, "Ga": 5.46, "O": 63.57, "Te": 17.85}, "method": "One cell of this glass, which learned potentials quenched from the melt and DFT then relaxed. One cell's values scatter about the glass's. Springs kept the hot anions from pairing. So fast a quench leaves more disorder than a real glass has, and the composition may really crystallise or unmix. VASP then calculated the cells in r²SCAN+rVV10 at one k-point, without spin. A cell counts as relaxed if no force is over 0.15 eV/Å. A learned potential proposes how the ions follow a strain or a field, and directions in which it slides are pinned. That can leave one cell's modulus a fifth too high. The moduli are Voigt's averages, an upper bound. Neighbours are counted within 1.32 times the cation's usual distance to its three nearest anions, and their means are over the cations. The mean bond length averages each kind of bond's median. The formation energy is from the elements' crystals and molecules, whose runs had their own cutoff and k-meshes, with no correction. The electrons' responses are plain r²SCAN's. The spectrum is of independent electrons on a finer mesh, with the empty bands raised by HSE06's shift. Tauc's line is fitted where α is 30,000 to 200,000 per cm, and no gap is given where it ends well below the cells' lowest transitions. The index is at 633 nm, from ε∞ in a finite field, with that spectrum's dispersion.", "check_against_measurements": {"summary": "Against measurements on dense films and bulk glasses of oxides and oxynitrides, this method's mean error, and its root-mean-square error in a change, were: density 1% low and 5% (45 cases); Young's modulus 18% low and 21% (29 cases); index 1% high and 3% (34 cases); dielectric constant κ 3% low and 37% (76 cases); Tauc gap 13% low and 23% (31 cases, and 1 with no value). Over amorphous materials of all sorts, they were 1% high and 2% for 50 bond lengths, and 1% high and 13% for 53 coordination numbers. No formation energy or thermal conductivity was compared.", "properties": {"density": {"bar": "met", "least_change_taken_as_resolved": "12%"}, "Young's modulus": {"bar": "missed, with an error in a change of 21% (23% among films), against a bar of 11% and 64% for predicting no change", "least_change_taken_as_resolved": "26%"}, "refractive index": {"bar": "missed, with an error in a change of 4.1% among films, against a bar of 3.5% and 19% for predicting no change", "least_change_taken_as_resolved": "7%"}, "dielectric constant κ": {"bar": "missed, with an error in a change of 37% (45% among films), against a bar of 15% and 90% for predicting no change", "least_change_taken_as_resolved": "57%"}, "Tauc gap": {"bar": "missed, with an error in a change of 23%, against a bar of 9% and 39% for predicting no change", "least_change_taken_as_resolved": "26%"}, "mean bond length": {"bar": "missed, with an error in a change of 2.7% among films, against a bar of 2% and 22% for predicting no change", "least_change_taken_as_resolved": "4%"}, "mean coordination number": {"bar": "missed, with an error in a change of 13% (15% among films), against a bar of 10% and 69% for predicting no change", "least_change_taken_as_resolved": "17%"}}}, "atoms_in_the_cell": {"Al": 4, "Bi": 9, "Ga": 5, "O": 61, "Te": 17}, "density_g_per_cm3": 6.241, "youngs_modulus_gpa": 57.615, "mean_coordination": 4.629, "mean_bond_length_angstrom": 2.068, "formation_energy_ev_per_atom": -1.498, "bulk_modulus_gpa": 38.391, "shear_modulus_gpa": 23.048, "failures": [], "structure_from_the_learned_potential": {"cubic_cell_side_angstrom": 11.3, "positions_angstrom": {"Al": [[10.556, 5.246, 7.444], [9.854, 8.395, 6.441], [5.514, 0.219, 2.106], [4.62, 2.659, 3.885]], "Bi": [[2.649, 7.497, 6.625], [4.572, 10.155, 10.019], [0.135, 4.136, 10.581], [1.914, 5.698, 3.515], [4.352, 5.316, 9.693], [9.869, 2.731, 4.841], [9.271, 1.618, 8.866], [0.723, 11.179, 6.909], [5.916, 7.951, 7.438]], "Ga": [[8.029, 9.852, 9.233], [3.306, 2.42, 1.088], [8.211, 5.551, 5.887], [5.612, 4.384, 1.346], [5.178, 5.46, 4.57]], "O": [[7.85, 8.149, 1.906], [5.182, 10.836, 0.544], [3.428, 8.822, 4.708], [7.311, 0.166, 7.867], [7.227, 5.315, 7.621], [0.888, 4.597, 5.131], [3.985, 8.201, 10.864], [6.124, 9.477, 5.697], [10.198, 0.44, 4.303], [8.679, 8.344, 10.378], [2.246, 1.573, 7.802], [4.957, 4.28, 3.062], [5.882, 6.76, 3.097], [0.025, 9.655, 2.591], [5.556, 6.101, 0.533], [2.12, 3.294, 2.27], [10.704, 4.465, 1.304], [0.454, 3.868, 7.825], [4.158, 6.528, 7.841], [6.466, 6.588, 5.473], [3.404, 3.727, 8.65], [9.919, 0.112, 6.973], [3.01, 2.019, 4.422], [3.375, 7.05, 1.998], [9.573, 9.073, 4.873], [2.143, 2.427, 10.75], [2.428, 11.172, 10.07], [4.748, 1.819, 2.261], [4.033, 9.121, 7.187], [6.353, 9.109, 9.366], [4.804, 3.811, 5.483], [8.695, 11.297, 10.14], [0.005, 0.324, 9.011], [10.195, 2.432, 10.688], [7.35, 4.061, 4.947], [3.446, 6.08, 4.922], [7.372, 3.933, 0.972], [2.544, 5.844, 10.681], [0.533, 6.374, 8.031], [7.275, 0.448, 2.206], [4.47, 3.57, 0.162], [2.345, 0.755, 1.763], [8.633, 6.397, 4.117], [9.556, 4.264, 6.347], [1.705, 10.832, 4.414], [0.262, 9.502, 10.849], [9.708, 4.966, 9.096], [9.55, 6.703, 6.761], [8.556, 9.213, 7.445], [9.083, 2.586, 2.362], [7.499, 3.108, 9.365], [1.159, 7.721, 4.151], [5.01, 10.41, 3.38], [0.162, 8.892, 7.089], [1.859, 8.203, 9.276], [9.872, 0.197, 1.452], [0.492, 2.001, 5.903], [8.27, 1.786, 5.941], [8.774, 6.035, 0.498], [0.105, 6.839, 10.735], [5.838, 1.63, 4.78]], "Te": [[7.79, 4.937, 9.39], [4.494, 10.348, 5.247], [5.051, 7.683, 1.442], [2.008, 7.606, 11.176], [1.722, 3.399, 6.499], [9.385, 7.822, 0.717], [0.649, 0.04, 10.794], [1.883, 9.287, 3.306], [8.916, 4.568, 1.974], [3.308, 1.92, 9.314], [9.661, 10.346, 3.215], [1.559, 1.645, 3.239], [8.436, 1.333, 0.973], [6.449, 2.844, 6.123], [11.239, 7.926, 8.982], [8.185, 11.004, 6.264], [7.382, 7.771, 3.904]]}}, "structure_relaxed_by_dft": {"cubic_cell_side_angstrom": 11.341, "positions_angstrom": {"Al": [[10.615, 5.276, 7.466], [9.933, 8.435, 6.47], [5.496, 0.221, 2.099], [4.645, 2.678, 3.891]], "Bi": [[2.669, 7.53, 6.669], [4.536, 10.139, 10.05], [0.14, 4.135, 10.595], [1.921, 5.768, 3.549], [4.373, 5.304, 9.732], [9.847, 2.724, 4.865], [9.306, 1.606, 8.892], [0.736, 11.248, 6.921], [5.948, 7.97, 7.465]], "Ga": [[8.051, 9.877, 9.257], [3.305, 2.443, 1.087], [8.262, 5.571, 5.917], [5.647, 4.385, 1.338], [5.198, 5.494, 4.57]], "O": [[7.847, 8.125, 1.898], [5.13, 10.873, 0.542], [3.432, 8.883, 4.75], [7.344, 0.129, 7.888], [7.28, 5.378, 7.65], [0.901, 4.676, 5.218], [3.994, 8.181, 10.919], [6.13, 9.49, 5.696], [10.209, 0.457, 4.307], [8.678, 8.368, 10.429], [2.252, 1.566, 7.842], [5.0, 4.295, 3.063], [5.899, 6.797, 3.116], [0.061, 9.736, 2.62], [5.572, 6.119, 0.547], [2.117, 3.328, 2.282], [10.712, 4.425, 1.291], [0.466, 3.892, 7.868], [4.194, 6.545, 7.872], [6.516, 6.612, 5.472], [3.411, 3.711, 8.7], [9.949, 0.104, 6.99], [3.019, 2.059, 4.42], [3.402, 7.039, 2.029], [9.71, 9.138, 4.908], [2.154, 2.451, 10.789], [2.402, 11.231, 10.113], [4.755, 1.837, 2.264], [4.062, 9.153, 7.224], [6.363, 9.132, 9.38], [4.852, 3.838, 5.485], [8.745, 11.309, 10.168], [0.01, 0.352, 9.027], [10.24, 2.428, 10.703], [7.411, 4.046, 4.991], [3.472, 6.128, 4.948], [7.414, 3.958, 0.933], [2.552, 5.838, 10.724], [0.552, 6.406, 8.055], [7.262, 0.43, 2.195], [4.491, 3.579, 0.15], [2.337, 0.788, 1.791], [8.672, 6.419, 4.128], [9.611, 4.281, 6.385], [1.699, 10.871, 4.47], [0.23, 9.546, 10.835], [9.758, 5.001, 9.115], [9.623, 6.736, 6.765], [8.601, 9.239, 7.448], [9.049, 2.588, 2.377], [7.552, 3.145, 9.323], [1.17, 7.783, 4.156], [4.991, 10.482, 3.407], [0.188, 8.928, 7.162], [1.872, 8.21, 9.328], [9.883, 0.196, 1.478], [0.471, 2.041, 5.929], [8.277, 1.778, 6.004], [8.838, 6.049, 0.494], [0.128, 6.856, 10.769], [5.869, 1.658, 4.79]], "Te": [[7.848, 4.963, 9.405], [4.523, 10.383, 5.273], [5.053, 7.687, 1.448], [2.005, 7.59, 11.206], [1.701, 3.428, 6.524], [9.374, 7.849, 0.721], [0.613, 0.031, 10.808], [1.899, 9.358, 3.341], [8.943, 4.567, 1.956], [3.301, 1.909, 9.355], [9.722, 10.359, 3.259], [1.57, 1.697, 3.248], [8.449, 1.309, 1.005], [6.46, 2.853, 6.14], [11.295, 7.938, 9.02], [8.229, 11.03, 6.294], [7.404, 7.771, 3.919]]}}, "run_times": ["melt and quench on the learned potential PET-MAD-S 1.6 (with VASP's single points, to correct its pressure), 6 runs (96 to 104 atoms): 6,765 to 8,583 s each on 4 vCPUs (AMD EPYC).", "r²SCAN+rVV10 relaxation in VASP, 6 runs (96 to 104 atoms): 794 to 2,068 s each on 16 vCPUs (AMD EPYC).", "r²SCAN response to a field in VASP, 4 runs (99 to 104 atoms): 2,003 to 3,806 s each on 16 vCPUs (AMD EPYC).", "a step, with no result, 2 runs: 4,956 to 5,784 s each on 16 vCPUs (AMD EPYC).", "r²SCAN+rVV10 elastic constants in VASP, 6 runs (96 to 104 atoms): 1,403 to 3,307 s each on 16 vCPUs (AMD EPYC).", "HSE06 levels in VASP, 4 runs (99 to 104 atoms): 160 to 372 s each on 16 vCPUs (AMD EPYC).", "r²SCAN optical spectrum in VASP, 4 runs (99 to 104 atoms): 609 to 1,062 s each on 16 vCPUs (AMD EPYC).", "r²SCAN+rVV10 force constants in VASP, 3 runs (99 to 104 atoms): 1,437 to 1,644 s each on 16 vCPUs (AMD EPYC)."]}